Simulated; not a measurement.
{"formula": "SrAgAsO4", "space_group": "Cmcm", "property": "point defect", "of": {"defect": "Gd on Ag's site"}, "method": {"name": "r²SCAN supercell at one k-point, searched from several starting structures in PBEsol, relaxed in VASP, given its energies by single points in our DFT code, corrected for its size, and set against HSE06's band edges, with the 4f electrons of Gd held in the core, as many as Gd³⁺ has, but only in VASP", "program": "VASP 6.6.1 for the supercells' structures, with our DFT code for their energies, our DFT code for the band edges and the permittivity, and pydefect 0.10.1 for the correction", "known_error": "This sort of defect wasn't checked systematically, but donors' levels deeper than 0.1 eV were 0.4 eV from measured ones on average, and anion vacancies' 0.6 eV; any level at which the 4f shell of Gd gains or loses an electron is missing, and so is any charge that needs one; formation energies were 0.5 eV off for Schottky and Frenkel pairs, nearly all in halides, and a like calculation of neutral oxygen vacancies was 0.8 eV off. All those tests but the oxygen vacancies' had VASP's energies for the supercells, and not our DFT code's. The cells weren't relaxed again in our DFT code, which would usually change the energies only slightly."}, "notes": ["Charges from +2 to 0 were calculated, in a supercell of 84 atoms whose images lie 9.7 Å apart. There, at one mean-value k-point, away from Γ, VASP relaxed 13 defect structures with PBEsol, and then, with r²SCAN, the best at each charge that the defect held. A relaxation stops, often at its first step in the second functional, once it is predicted to gain under 4 meV more in the first or 8 meV in the second, and that gain is counted. One that runs out of steps may have up to 50 meV left. The size correction (after Kumagai and Oba) uses a static permittivity of 7.4 to 13.7 by axis.", "The remaining notes are on the crystal's structure and ground state.", "r²SCAN puts Cu's and Ag's filled d levels too high, so such a compound's gap is typically 0.8 to 1.5 eV too narrow, and can close."], "caution": "Some of these results are doubtful; see the notes after them.", "structure": {"cell": {"a": 6.1, "b": 9.677, "c": 7.206}, "sites": [["Ag", "4c", 0, 0.3146, 0.25], ["Sr", "4a", 0, 0, 0], ["As", "4c", 0, 0.647, 0.25], ["O", "8f", 0, 0.2521, 0.5593], ["O", "8g", 0.2231, 0.541, 0.25]], "relaxed_in": "r²SCAN", "starting_structure": "a calculated one, made by putting other elements into a structure from the Materials Project or the Crystallography Open Database and relaxing it with the learned potential PET-OMat"}, "values": {"host_band_gap_eV": 3.12, "stable_charges": null, "transition_levels": [{"charges": "+2/+1", "above_valence_band_eV": null, "below_conduction_band_eV": null}], "formation_energy_with_fermi_level_at_valence_band_top_eV": {"+2": -0.79, "+1": null}, "formation_energy_with_fermi_level_in_mid_gap_eV": 2.34, "growth_for_these_energies": {"chemical_potentials_from_elements_at_0_K_eV": {"Gd": -9.35, "Ag": 0.0}, "in_equilibrium_with": ["the phases into which the crystal would decompose, in its place", "elemental Ag", "solid Sr₃(AsO₄)₂ from the Materials Project", "solid Ag₃AsO₄ (structure by analogy)", "solid GdAsO₄ from the Materials Project", "solid SrAs₂O₆ from the Materials Project"]}}, "ground_state": {"method": "r²SCAN", "program": "our DFT code", "energy_above_hull_meV_per_atom": 37, "magnetic_order": "none"}, "notes_on_the_results": {"notes": ["Aligned by the mean electrostatic potential, HSE06's valence-band top lies 0.83 eV below r²SCAN's, and its conduction-band bottom 0.41 eV above r²SCAN's, whose gap is 1.88 eV with the supercell's settings. Unless it is said below, a deep level stays put while those edges move, so its depth changes by that edge's shift.", "The formation energies and levels are from single points in our DFT code with r²SCAN, at the same k-point, on the structures that VASP relaxed: the perfect cell's and the defect's at charges of +2 and 0. The elements' energies are our DFT code's too, as the chemical potentials are. The structures, the spins, the orbitals that decide which states count and the trapped electron's binding are VASP's. So are r²SCAN's own gap and band edges above. In our DFT code, Gd's seven 4f electrons are in the valence, with their spins parallel to any others.", "The level (+2/+1) isn't settled: at a charge of +1, the search for a trapped electron found only one that has at most a quarter of its orbital on any one atom, and whose depth this method can't give. Such a carrier can still be a small polaron that one atom shares with its neighbours. By r²SCAN or r²SCAN+rVV10, with the self-interaction taken out, most that we examined had over two thirds of their orbital on seven atoms. Whatever that state's energy, the charges +2 and 0 cross 2.51 eV above the valence-band top and 0.61 eV below the conduction-band bottom.", "At a charge of +2, it has 6 O at 2.27 to 2.53 Å, where Ag had 4 O at 2.31 to 2.58 Å, and lies 0.4 Å off the site. At a charge of 0, it has 4 O at 2.02 to 2.32 Å, where Ag had 4 O at 2.31 to 2.58 Å, and one O atom has moved 1.3 Å off its site.", "By these energies the crystal can't form from O₂ at 1000 K and 1 bar (−1.10 eV for O), so, of the growths that its competing phases allow, the one that needs the least of that gas is taken, whether or not it is the best. These energies put the crystal 37 meV per atom above its competing phases of other formulas, so it is taken as level with them, which narrows the chemical potentials' range or fixes them.", "At a charge of 0 at least one starting structure didn't settle, or rearranged the whole cell, and is left out. In VASP the 4f electrons of Gd are held in the core, so any band edge, level or trapping that they would bring is left out. No run was made at a negative charge, since the search stops where PBEsol shows no level of the defect's own for more electrons, so such a state isn't ruled out.", "These further numbers aren't settled. At a charge of +1 the search for a trapped electron found one that is bound by 0.54 eV, but only 21% of it lies on its leading atom. The distortion that traps the electron costs 1.64 eV, so that its light would peak at 0.94 eV.", "Whether a charge more negative than +1 is stable isn't known, since that turns on an energy that this method can't give.", "These numbers aren't settled, and are only for information. The charges that came out stable are +2 and 0. With the Fermi level at the valence-band top, the formation energy came out at 2.12 eV or less at a charge of +1 and 4.24 eV at 0. A bound isn't a run's energy, but that of the next charge with a weakly bound carrier added. Counted from the valence-band top, the runs put the level (+2/0) at 2.51 eV.", "With the Fermi level less than 0.39 eV above the valence-band top its energy is below zero, so it would form until it had pushed the Fermi level back.", "Only the nearest neighbours are listed, so longer bonds may be left out. HSE06 often makes so wide a gap too narrow, by a few tenths of an eV or, in the widest, by over 2 eV, so levels may lie further from one edge or both than is given, and one just inside the true gap may be missed. The edges' error also passes into the formation energies of charged states, and of those with a shallow or localised carrier."]}, "run_times": {"this_property": ["Our DFT code, r²SCAN single point (14 atoms, 48 k-points): 7 s on 4 vCPUs (Intel Xeon).", "Our DFT code, HSE06 single point with band energies (14 atoms, 48 k-points, bands at 3 k-points): 52 s on 16 vCPUs (AMD EPYC).", "Our DFT code, r²SCAN single point with band energies (14 atoms, 90 k-points, bands at 4 k-points): 12 s on 4 vCPUs (Intel Xeon).", "Our DFT code, r²SCAN DFPT Γ-point phonons, permittivity and Born charges with their ground state (14 atoms, 72 k-points, further k-points of its own for the field's response): 6.0 min on 4 vCPUs (AMD EPYC 7R43).", "pydefect, finite-size charge corrections, 15 runs: 2 to 6 s each on 4 vCPUs, summing to 43 s.", "Our DFT code, r²SCAN single point, 3 runs (84 atoms, 1 k-point): from 74 s to 2.7 min (spin-polarised, charged cell) on 4 vCPUs (Intel Xeon), summing to 6.6 min.", "Its runs, timed or not, include those on the perfect crystal, and any on an element, but not those behind its hull of competing phases."]}}